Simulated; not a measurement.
{"title": "an adsorbed ReCl₂ taking Cl from the terrace, and leaving as ReCl₃, on Re(0001) with 4 Cl on the cell's terrace", "sort": "a metal adatom's uptake of a ligand, and its desorption", "process": "chemical etching, by neutral molecules or atoms in a vacuum, with no ions, light or solvent", "equation": "*ReCl₂ + *Cl → ReCl₃(g)", "notation": "A star marks an atom or group that is bound to the metal, and (g) one molecule in the gas. The adatom is written with every ligand that touches it, whether or not that also touches the terrace.", "surface": "Re(0001), with one Re adatom as *ReCl₂, and 4 further Cl on the terrace in each cell (3.8 per nm²). A learned potential relaxed 240 arrangements, and DFT 3 of the lowest that have just those ligands on the adatom, a further Cl near it and a whole terrace. The lowest that kept those ligands and the terrace in DFT is used, and another form may be lower.", "series": [{"series": "A metal's adatom takes a ligand from the terrace and desorbs (the element that it takes: Cl; the atoms of that element that it already has: 2; its other ligands, which are O atoms: 0; the atoms of that element on the cell's terrace: 4)", "what_changes": "the metal and its face", "here": "Re on Re(0001)"}, {"series": "A metal's adatom takes a ligand from the terrace and desorbs (the metal and its face: Re on Re(0001); the atoms of that element that it already has: 2; its other ligands, which are O atoms: 0; the atoms of that element on the cell's terrace: 4)", "what_changes": "the element that it takes", "here": "Cl"}, {"series": "A metal's adatom takes a ligand from the terrace and desorbs (the metal and its face: Re on Re(0001); the element that it takes: Cl; its other ligands, which are O atoms: 0; the atoms of that element on the cell's terrace: 4)", "what_changes": "the atoms of that element that it already has", "here": 2}, {"series": "A metal's adatom takes a ligand from the terrace and desorbs (the metal and its face: Re on Re(0001); the element that it takes: Cl; the atoms of that element that it already has: 2; its other ligands, which are O atoms: 0)", "what_changes": "the atoms of that element on the cell's terrace", "here": 4}], "method": {"slab": "The slab was cut from the bulk crystal, with 4 atomic layers. The lowest 2 are held at the bulk's places. For this record DFT relaxed all but the 32 held atoms of the slab's 71 (Re₆₅Cl₆), in a periodic cell of 11.01 by 11.01 Å at 120° (1.05 nm²) that is 22.5 Å high.", "dft": "Plane-wave PAW DFT, with a cutoff of 510 eV (around which the plane waves fade out), a 3×3 mesh of k-points centred on Γ, Gaussian smearing of 0.2 eV and a dipole correction. Each gas is one molecule in a box, at the same cutoff. Structures were converged on r²SCAN+rVV10's own forces, to 0.03 eV/Å unless a doubt says otherwise, by our optimiser, in which a learned potential only chooses the next point. Each energy is then a single point with a search for lower electronic states, magnetic ones included. The values in rev-vdW-DF2 and RPBE are such single points on r²SCAN+rVV10's structures, and not those methods' own minima or saddles. RPBE has no dispersion term, so can put a state that dispersion binds, as it does a large adsorbed molecule, far too high.", "search": "Paths were searched with the potential PET-MAD (PET-MAD-S 1.6, learned from r²SCAN without spin), with D3(BJ) added. From 2 choices of reacting atoms it relaxed 397 poses with the bonds half made, tried to climb from 40 of them to saddles, and drove the bonds from 40 other starts, and found 77 paths, repeats included. The choices were of these sorts: with Cl pulled along the terrace; with Cl pulled off the terrace. 2 of the lowest paths were then tried in DFT. The record gives the lowest, preferring those without side reactions. Each saddle has a negative curvature in DFT, and was followed down on both sides. A lower path, or another reaction altogether, may exist. Beside those counts, a second search from 74 new starts, with another learned potential, offered DFT one further path.", "zero_point_terms": "They are harmonic, from the vibrations of 9 atoms at and around the reacting bonds, with all the others held.", "warnings": "The optimiser's points go through the program's interface for dynamics, which can warn of a trajectory's energy whenever the search jumps to an unrelated structure. A real change of electronic state at a given structure shows against its single point, and is then listed as a doubt."}, "known_errors": ["This sort of step hasn't been checked against measurements. In a related check of 14 measured bonds of H, O, Cl and I atoms to metals, r²SCAN+rVV10 overbound by a mean 12% (28% in the four with a halogen), where RPBE erred by 5%.", "In 25 such steps whose site and path were searched again, from other seeds and harder, the barrier moved by a mean 0.09 eV (16%). It fell by 0.1 to 0.2 eV in four, and rose by 0.1 to 0.5 eV in six. ", "Energies are electronic ones, extrapolated to no smearing, with no zero-point, thermal or entropy terms and no spin–orbit coupling. They hold for this slab and coverage, and the slab's size wasn't varied for this case.", "The adatom stands for one that a step edge, an ion or earlier etching has supplied, and the cost of making it isn't included. Real metals often etch through a thicker reacted layer, or as dimers and trimers, which weren't calculated."], "doubts": ["The leaving molecule has an open shell, for which semilocal DFT without spin–orbit coupling is less sure. That bears only on the energies to the gas.", "Some of these results are doubtful; see the notes after them."], "reacting_bonds": {"mechanism_searched": "The adatom binds one more Cl, which may also stay bound to the terrace. The path ends at the adsorbed ReCl₃, if that has a minimum, and the desorption is then given only as an energy.", "bonds_to_form": ["Re65–Cl68"], "bonds_free_to_break_or_stay": ["Re57–Cl68", "Re60–Cl68", "Re56–Cl68"]}, "outcome": "One saddle was found on the path. The path's end lies 0.40 eV above the saddle, so the whole step needs more than its barrier. The step's largest rise is from the surface before the step to the products apart. At the path's end the new ligand is on 3 terrace atoms.", "values": [{"quantity": "barrier, for a part of the step", "definition": "The energy of the saddle less that of the surface before the step.", "eV": {"r²SCAN+rVV10": 0.47, "rev-vdW-DF2": 0.42, "RPBE": 0.17}, "agreement": "The slab's 2 methods with dispersion span 0.05 eV, or 11% of r²SCAN+rVV10's value.", "zero_point_term_to_add_eV": {"r²SCAN+rVV10": -0.01}}, {"quantity": "largest rise", "definition": "Each method's own largest rise from one state to a later one, between the reactants and the products, among the states that it calculated. In r²SCAN+rVV10 it's from the surface before the step to the products apart.", "eV": {"r²SCAN+rVV10": 6.26, "rev-vdW-DF2": 6.26, "RPBE": 4.14}, "agreement": "The slab's 2 methods with dispersion span 0.00 eV, or 0% of r²SCAN+rVV10's value.", "zero_point_term_to_add_eV": {"r²SCAN+rVV10": -0.04}}, {"quantity": "reaction energy", "definition": "The energy of the products apart less that of the surface before the step. It's negative where the step releases energy. The surface after is the lowest of 3 relaxed forms.", "eV": {"r²SCAN+rVV10": 6.26, "rev-vdW-DF2": 6.26, "RPBE": 4.14}, "agreement": "The slab's 2 methods with dispersion agree on the sign, and span 0.00 eV, or 0% of r²SCAN+rVV10's value. RPBE, without dispersion, has the same sign as r²SCAN+rVV10.", "zero_point_term_to_add_eV": {"r²SCAN+rVV10": -0.04}}, {"quantity": "reaction energy before anything leaves", "definition": "The energy of the path's end less that of the surface before the step. The path's end may not be the adsorbed product's lowest form.", "eV": {"r²SCAN+rVV10": 0.87, "rev-vdW-DF2": 0.78, "RPBE": 0.52}, "agreement": "The slab's 2 methods with dispersion agree on the sign, and span 0.09 eV, or 10% of r²SCAN+rVV10's value. RPBE, without dispersion, has the same sign as r²SCAN+rVV10.", "zero_point_term_to_add_eV": {"r²SCAN+rVV10": -0.01}}, {"quantity": "desorption energy of what leaves", "definition": "The energy of the products apart less that of the path's end. It includes the surface's relaxation afterwards, and no barrier to it was searched for. The path's end may not be the adsorbed product's lowest form.", "eV": {"r²SCAN+rVV10": 5.39, "rev-vdW-DF2": 5.49, "RPBE": 3.61}, "agreement": "The slab's 2 methods with dispersion agree on the sign, and span 0.10 eV, or 2% of r²SCAN+rVV10's value. RPBE, without dispersion, has the same sign as r²SCAN+rVV10.", "zero_point_term_to_add_eV": {"r²SCAN+rVV10": -0.03}}], "notes": ["Where two minima follow each other on the path, the saddle between them wasn't located. They can differ in conformation or in bonding.", "In the surface after the step the other adsorbed Cl atoms are in the lowest arrangement that was relaxed for this record, so the energies to the gas include their rearranging.", "A separate search found no form of the adsorbed product that lies more than 0.05 eV below the path's end in r²SCAN+rVV10.", "No rate is given, since the barrier or the vibrations that were calculated don't support one."], "states": {"about": "All of these are r²SCAN+rVV10's, unless a key names another method. An atom's number is its place in the cell, and a bonded neighbour is any atom within about 1.3 times the sum of the covalent radii, which at a saddle can be a mere contact. Energies count from the surface before the step, with any arriving gas far away. An imaginary wavenumber is from DFT's curvature along a direction that the optimiser's model gave, so its size is a lower limit. Atoms' moments are Hirshfeld's. Where a molecule has no bound empty level, its LUMO is a state of its box. A d band's centre is taken from 10 eV below the Fermi level to 5 eV above. The dipole is the whole cell's, and is positive where its positive end is on top.", "in_order": [{"state": "the surface before the step", "is": "a minimum", "energy_eV": 0.0, "lengths_Å": {"Re65–Cl68": 4.86, "Re57–Cl68": 2.48, "Re60–Cl68": 2.51, "Re56–Cl68": 2.55}, "bonded_neighbours_Å": {"Re56": "Cl68 2.55, Cl70 2.55, 9 Re at 2.69 to 2.85", "Re57": "Cl68 2.48, 9 Re at 2.57 to 2.79", "Re60": "Cl68 2.51, 9 Re at 2.60 to 2.85", "Re65": "Cl66 2.29, Cl67 2.31, Re58 2.37, Re54 2.37, Re59 3.01, Re53 3.07", "Cl68": "Re57 2.48, Re60 2.51, Re56 2.55"}, "bader_charges_e": {"Re56": 0.18, "Re57": 0.14, "Re60": 0.12, "Re65": 0.48, "Cl68": -0.53}, "work_function_eV": 4.67, "d_band_centres_from_the_fermi_level_eV": {"Re56": -0.99, "Re57": -0.94, "Re60": -0.9, "Re65": -1.24}, "dipole_e_Å": 0.35}, {"state": "the path's start", "is": "a minimum", "energy_eV": 0.0, "lengths_Å": {"Re65–Cl68": 4.86, "Re57–Cl68": 2.48, "Re60–Cl68": 2.51, "Re56–Cl68": 2.55}}, {"state": "the saddle", "is": "a saddle", "energy_eV": 0.47, "lengths_Å": {"Re65–Cl68": 4.04, "Re57–Cl68": 2.49, "Re60–Cl68": 3.56, "Re56–Cl68": 2.46}, "angles_deg": {"Re57–Cl68–Re65": 81, "Re60–Cl68–Re65": 131, "Re56–Cl68–Re65": 115}, "imaginary_wavenumber_per_cm": 64, "bonded_neighbours_Å": {"Re56": "Cl68 2.46, Cl70 2.54, 9 Re at 2.66 to 2.86", "Re57": "Cl68 2.49, 9 Re at 2.59 to 2.81", "Re60": "9 Re at 2.56 to 2.83", "Re65": "Cl67 2.25, Cl66 2.30, Re54 2.38, Re58 2.39, Re59 2.84", "Cl68": "Re56 2.46, Re57 2.49, Re53 2.90"}, "bader_charges_e": {"Re56": 0.22, "Re57": 0.14, "Re60": 0.02, "Re65": 0.57, "Cl68": -0.52}, "work_function_eV": 5.04, "dipole_e_Å": 0.14, "other_bonds_since_the_reactants": "Re53–Cl68 formed, and Re53–Cl67 parted"}, {"state": "intermediate 1", "is": "a minimum", "energy_eV": 0.44, "lengths_Å": {"Re65–Cl68": 3.82, "Re57–Cl68": 2.55, "Re60–Cl68": 3.81, "Re56–Cl68": 2.46}, "other_bonds_since_the_reactants": "Re53–Cl68 formed, and Re53–Cl67 parted"}, {"state": "the path's end", "is": "a minimum", "energy_eV": 0.87, "lengths_Å": {"Re65–Cl68": 2.54, "Re57–Cl68": 2.72, "Re60–Cl68": 4.69, "Re56–Cl68": 3.63}, "bonded_neighbours_Å": {"Re56": "Cl70 2.50, 9 Re at 2.62 to 2.80", "Re57": "9 Re at 2.62 to 2.84, Cl68 2.72", "Re60": "9 Re at 2.57 to 2.82", "Re65": "Cl66 2.32, Cl67 2.33, Cl68 2.54, Re54 2.38, Re58 2.50, Re59 2.76", "Cl68": "Re53 2.53, Re65 2.54, Re57 2.72, Re58 2.84"}, "bader_charges_e": {"Re56": 0.12, "Re57": 0.05, "Re60": 0.02, "Re65": 0.69, "Cl68": -0.52}, "work_function_eV": 5.35, "dipole_e_Å": -0.04, "other_bonds_since_the_reactants": "Re53–Cl68 and Re58–Cl68 formed, and Re53–Cl67 parted"}, {"state": "the surface after the step", "is": "a minimum", "bonded_neighbours_Å": {"Re56": "Cl71 2.50, 9 Re at 2.61 to 2.82", "Re57": "Cl69 2.50, 9 Re at 2.62 to 2.86", "Re60": "9 Re at 2.59 to 2.77"}, "bader_charges_e": {"Re56": 0.1, "Re57": 0.09, "Re60": -0.03}, "work_function_eV": 4.76, "dipole_e_Å": 0.32}, {"state": "the leaving gas", "is": "a molecule of ReCl₃", "lengths_Å": {"Re65–Cl68": 2.24}, "bonded_neighbours_Å": {"Re65": "Cl67 2.24, Cl68 2.24, Cl66 2.24", "Cl68": "Re65 2.24"}, "bader_charges_e": {"Re65": 1.43, "Cl68": -0.46}, "moments_muB": {"molecule": 4.0, "Re65": 3.31, "Cl66": 0.25, "Cl68": 0.25, "Cl67": 0.18}, "homo_lumo_gap_eV": {"r²SCAN+rVV10": 1.49}}]}, "structures": {"about": "Positions in Å of the reacting groups and the atoms that hold them, with the vacuum along +z. The minima and saddles are r²SCAN+rVV10's. The slab is periodic in its plane, so two bonded atoms may be printed a cell apart.", "the path's start": "Re53 4.13 0.82 12.67; Re54 2.65 3.17 12.69; Re56 5.47 -1.56 12.76; Re57 6.87 0.80 12.56; Re58 5.62 3.16 12.69; Re59 4.13 5.59 12.65; Re60 2.81 7.94 12.61; Re65 4.14 3.25 14.54; Cl66 4.14 5.41 15.31; Cl67 4.14 1.10 15.36; Cl68 7.03 -0.66 14.56", "the saddle": "Re53 4.15 0.81 12.60; Re54 2.66 3.17 12.71; Re56 5.50 -1.52 12.77; Re57 6.86 0.76 12.59; Re58 5.59 3.19 12.75; Re59 4.12 5.62 12.66; Re60 2.79 7.96 12.55; Re65 4.10 3.52 14.58; Cl66 4.12 5.73 15.23; Cl67 3.89 2.06 16.28; Cl68 5.91 -0.08 14.73", "the path's end": "Re53 4.13 0.80 12.62; Re54 2.66 3.17 12.70; Re56 5.50 -1.57 12.62; Re57 6.86 0.75 12.61; Re58 5.63 3.17 12.64; Re59 4.13 5.61 12.73; Re60 2.76 7.97 12.56; Re65 4.09 3.55 14.57; Cl66 3.78 5.75 15.21; Cl67 3.22 2.82 16.61; Cl68 5.33 1.33 14.79"}, "notes_on_the_results": {"doubts": ["Another proposed path, which might be lower, came to nothing in DFT. The path has a hump, at which no saddle was found.", "At the saddle none of the step's own bonds is clearly forming or breaking: each is either well beyond a bond's length or little changed by the unstable mode, in which Cl68 moves most. So it's either a very loose saddle or that of another motion on the way, such as a group's turning. Values that rest on it are this path's, and a better path may lie lower."]}, "run_times": ["search for an adatom's site with the learned potential PET-MAD and D3(BJ), 2 runs (71 atoms): 441 to 693 s each on 16 vCPUs (AMD EPYC).", "r²SCAN+rVV10 relaxation, with the learned potential PET-MAD choosing the steps, 10 runs (67 to 71 atoms): 114 to 614 s each on 16 vCPUs (AMD EPYC, AMD EPYC 9755, Intel Xeon).", "r²SCAN+rVV10 single point, with a search for lower electronic states, 14 runs (67 to 71 atoms): 380 to 1,421 s each on 16 vCPUs (AMD EPYC, Intel Xeon).", "r²SCAN+rVV10 relaxations of a molecule in the DFT code, from several shapes and spins (4 atoms): 2,281 s on 8 vCPUs (Intel Xeon).", "starts for a second search with the learned potential PET-MAD and D3(BJ), 2 runs (71 atoms): 495 to 508 s each on 8 vCPUs (AMD EPYC).", "searches for saddles and their ends with a learned potential, and not DFT, 2 runs (71 atoms): 18 to 24 s each on one shared H100.", "single points on a second search's paths with the learned potential PET-MAD and D3(BJ), 2 runs (71 atoms): 31 to 42 s each on 4 vCPUs (Intel Xeon).", "search for the step's paths with the learned potential PET-MAD and D3(BJ), 2 runs (71 atoms): 1,935 to 4,724 s each on 16 vCPUs (AMD EPYC).", "r²SCAN+rVV10 search for saddles and their ends in the DFT code, with the learned potential PET-MAD choosing the steps (71 atoms): 29,006 s on 16 vCPUs (Intel Xeon).", "relaxations with the learned potential PET-MAD and D3(BJ) (67 atoms): 342 s on 8 vCPUs (AMD EPYC).", "r²SCAN+rVV10 relaxation of a molecule in the DFT code, with the learned potential PET-MAD choosing the steps, 2 runs (4 atoms): 270 to 284 s each on 8 vCPUs (Intel Xeon).", "r²SCAN+rVV10 single point of a molecule in the DFT code, with a search for lower electronic states, 2 runs (4 atoms): 112 to 185 s each on 8 vCPUs (Intel Xeon).", "rev-vdW-DF2 single point of a molecule in the DFT code, with a search for lower electronic states (4 atoms): 66 s on 8 vCPUs (Intel Xeon).", "RPBE single point of a molecule in the DFT code, with a search for lower electronic states (4 atoms): 45 s on 8 vCPUs (Intel Xeon).", "rev-vdW-DF2 single point, with a search for lower electronic states, 2 runs (71 atoms): 285 to 473 s each on 16 vCPUs (Intel Xeon).", "RPBE single point, with a search for lower electronic states, 2 runs (71 atoms): 739 to 1,149 s each on 16 vCPUs (Intel Xeon).", "rev-vdW-DF2 single points on 3 structures in the DFT code, with a search for lower electronic states (71 atoms): 704 s on 16 vCPUs (AMD EPYC).", "RPBE single points on 3 structures in the DFT code, with a search for lower electronic states (71 atoms): 1,324 s on 16 vCPUs (Intel Xeon 6975P-C).", "r²SCAN+rVV10 force constants by finite differences in the DFT code, 4 runs (67 to 71 atoms): 1,010 to 4,069 s each on 16 vCPUs (AMD EPYC, AMD EPYC 9755, Intel Xeon 6975P-C, Intel Xeon Platinum 8259CL).", "r²SCAN+rVV10 force constants by finite differences in the DFT code (4 atoms): 417 s on 8 vCPUs (Intel Xeon)."]}